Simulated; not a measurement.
{"formula": "CaLaBi", "space_group": "I4/mmm", "property": "optical response and colour of a metal", "method": {"name": "r²SCAN+rVV10", "program": "dft", "known_error": "In our tests on 21 metals, its reflectance near 633 nm missed the measured one by 4 percentage points in the median, but by 19 to 28 in copper, TiN and AuAl₂, and in an earlier test by 38 in VN."}, "notes": ["The spectrum is that of independent particles, without local fields or spin–orbit coupling. The free electrons' damping isn't calculated, but taken as 0.1 eV. The transitions between bands are smeared by 0.1 eV, and their lifetimes, which would smooth peaks and dips, are left out.", "A reflectance is a flat surface's at normal incidence, and the colour is that of its mirror reflection in daylight. They and ε are means over polarisations. The film is free-standing and has that mean ε, and the sunlight is AM1.5G. The sphere is far smaller than the wavelength, and a value for a range is a mean over photon energy. The dip is the lowest clear local minimum from 390 to 750 nm, and its place is only rough.", "These are the figures of the magnetic order that is given, and can change much with that order. The plasma energy and colour can be far off if the moments are false. r²SCAN+rVV10 misplaces the f levels of La, so the transitions from or to them are unreliable.", "The lowest plasmon is taken as the first energy at which ε₁ rises through zero with an ε₂ under 2, or under 5 if that zero is sharp. The strongest peak of energy loss can lie far higher. Over 8 eV ε₁ often grazes zero, so the plasmon can be many eV wide, and another zero could have counted. Its energy hasn't been tested against measurement."], "caution": "The crystal's structure or ground state is in some doubt; see the notes after the results.", "values": {"unscreened_plasma_energy_of_free_electrons_eV": 2.23, "least_unscreened_plasma_energy_over_polarisations_eV": 0.96, "polarisation_of_plasmon_and_onset": "across c", "lowest_plasmon_eV": 11.67, "interband_onset_eV": null, "reflectance_percent": {"450 nm": 39, "550 nm": 36, "633 nm": 31, "650 nm": 30}, "permittivity_at_633_nm": {"ε1": 8.9, "ε2": 6.2}, "dip_in_reflectance": {"wavelength_nm": 670, "reflectance_percent": 29}, "interband_ε2": {"0.5 eV": 6.2, "0.75 eV": 12, "1 eV": 13, "1.25 eV": 14, "1.5 eV": 11, "2 eV": 6.6, "3 eV": 12, "5 eV": 8.7}, "colour_CIELAB": {"L*": 66, "a*": -4, "b*": -4, "C*": 6}, "sunlight_absorbed_by_an_opaque_piece_percent": 62, "daylight_through_a_10_nm_film_percent": 41, "width_of_hyperbolic_range_eV": 0.13, "absorption_of_a_small_sphere_in_water_um2_per_um3": {"400 to 700 nm": 11, "700 to 1350 nm": 7.4}, "mean_interband_ε2_from_800_to_2500_nm": 12}, "structure": {"cell": {"a": 4.746, "c": 17.645}, "sites": [["Ca", "4c", 0, 0.5, 0], ["La", "4e", 0, 0, 0.1786], ["Bi", "4e", 0, 0, 0.3678]], "relaxed_in": "r²SCAN+rVV10", "starting_structure": "a calculated one from the Open Quantum Materials Database"}, "ground_state": {"method": "r²SCAN+rVV10", "program": "dft", "energy_above_hull_meV_per_atom": 5, "magnetic_order": "antiferromagnetic"}, "notes_on_the_results": {"notes": ["The free electrons' plasma energy is 2.23 eV (2.6 across c and 1.0 along c). The plasmon is given for light polarised across c, where the crystal conducts best. That polarisation's ε₁ first rises through zero at 0.55 eV, but with an ε₂ of 13 that is too damped to count as a plasmon. The lowest zero that is sharp, or has little loss, is the plasmon at 11.67 eV.", "Up to 8 eV, the mean ε₂ of the transitions between bands has local peaks of 14 at 1.1 eV, 14 at 3.5 eV and 9.8 at 5.3 eV. For light polarised across c, the ε₂ of the transitions between bands is already over 1 at 0.3 eV, the lowest energy that is looked at, so no onset is given. A clear window, in which it stays under 1 just above the plasmon, is looked for only where the plasmon lies under 5 eV.", "At 633 nm, depending on the polarisation, it reflects 32% across c and 28% along c, a contrast of 4 points.", "Between 0.5 and 5 eV, a small sphere of it in water absorbs with its most prominent peak at 1.72 eV, where its cross-section for each volume is 10 μm² per μm³ and ε is 2.0 + 12i for the polarisation that absorbs most. By 5 eV that cross-section has risen further, to 52. The sphere's plasmon needs ε₁ near −3.5 and a small ε₂.", "From 0.3 eV, the lowest energy that is looked at, to 0.43 eV the crystal is hyperbolic: ε₁ is negative for one polarisation and positive for another, and in both larger in size than ε₂. The loss matters least at 0.31 eV, where ε is −47 + 25i across c and 12 + 6.2i along c. Its upper end is set by the negative ε₁, and just beyond it ε is −13 + 13i across c.", "The remaining notes are on the crystal's structure and ground state.", "Only some starts reach its moments, and DFT often gives such a metal moments that the real one lacks, so this one's may not be real."]}, "run_times": {"this_property": ["r²SCAN+rVV10 single point with independent-particle optics (6 atoms, 512 k-points, 125 bands, k·p interpolation between the k-points, spin-polarised): 79 s on 16 vCPUs (AMD EPYC)."]}}